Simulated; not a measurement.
{"formula": "Mn3Co", "space_group": "P4/mmm", "property": "Bader charges", "method": {"name": "r²SCAN, with Bader's analysis of the density", "program": "our DFT code", "known_error": "In our tests on over 100 crystals, our DFT code's and VASP's mean charges of an element differed by 0.01 e in the median, and by about 0.3 e at most, in perchlorates, where our DFT code's match a calculation with all the electrons."}, "notes": ["Sites are numbered by element in the order of the structure's list, and are given only where an element's atoms differ by 0.05 e or more.", "A Bader charge is not an oxidation state: in a salt it's usually smaller, and in an alloy it also counts how the atoms share the space.", "Our own script averages the atoms' charges, and gives any maximum of the density on a bond between two like atoms of a non-metal or metalloid to those atoms.", "Electrons between the atoms, as in an electride, count as an atom's unless the density has a maximum there.", "The remaining notes are on the crystal's structure and ground state.", "r²SCAN puts the magnetic metals Cr, Fe and Co too low in energy beside many of their compounds, so one that has been made can seem unstable, most of all where that element is among its competing phases.", "r²SCAN can give a metal moments that are too large, or that the real one lacks, and can choose the wrong order.", "r²SCAN's large moments on Mn made several metals' volumes over 5% too large in our tests."], "caution": "The crystal's structure or ground state is in some doubt; see the notes after the results.", "structure": {"cell": {"a": 3.004, "c": 5.797}, "sites": [["Mn", "1a", 0, 0, 0], ["Mn", "2h", 0.5, 0.5, 0.2652], ["Co", "1b", 0, 0, 0.5]], "relaxed_in": "r²SCAN", "starting_structure": "a guess, made by putting other elements into another crystal's structure, and relaxing or resizing it with learned potentials"}, "values": {"mean_charges_e": {"Mn": 0.18, "Co": -0.54}, "charges_of_unlike_sites_e": {"Mn1": 0.05, "Mn2": 0.24}, "mean_basin_volumes_Å3": {"Mn": 12.9, "Co": 13.7}}, "ground_state": {"method": "r²SCAN", "program": "our DFT code", "energy_above_hull_meV_per_atom": 5, "magnetic_order": "ferrimagnetic"}, "notes_on_the_results": {"notes": ["The remaining notes are on the crystal's structure and ground state.", "The crystal's relaxation moved far from the starting structure.", "The crystal's relaxation began in space group Pmmm with 4 atoms in the primitive cell, and ended within 0.03 Å of the higher symmetry of space group P4/mmm."]}, "run_times": {"this_property": ["Our DFT code, r²SCAN single point with Bader charges (4 atoms, 3,872 k-points, spin-polarised): 81 s on 4 vCPUs (AMD EPYC)."]}}